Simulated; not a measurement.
{"formula": "Sc3Ni7Zn2", "space_group": "R-3m", "property": "relaxed structure and formation energy", "method": {"name": "r²SCAN", "program": "dft", "known_error": "On alloys and other crystals with few anions or none in our tests, it missed measured formation enthalpies by 0.05 eV per atom and volumes by 1.5% on average. Its competing phases and elements may have used any of our builds. Put on one zero, their energies agreed within 0.13 meV per atom in nine of ten, but about one magnetic run in fifty ended in another state."}, "notes": ["A learned potential took the relaxation's first steps, and DFT finished it. No distortion of lower symmetry was looked for, except any that an order of spins or orbitals brings, so the crystal may be unstable against one.", "The hull is built from a list of measured and predicted phases of these elements, in the same method. Most of those were relaxed by a learned potential and then loosely by DFT, which in a few left the potential's cell as it was.", "In our tests the cohesive energies of 22 transition metals missed by 0.4 eV per atom on average, and a compound carries its elements' errors in proportion.", "The states at the Fermi level are averaged over about 0.1 eV.", "A label such as Sc1 counts that element's sites, in the structure's order.", "The formation energy is relative to hcp Sc (ferromagnetic in r²SCAN, unlike the real metal; the moments lower that metal by about 40 meV per Sc atom), ferromagnetic fcc Ni and hcp Zn.", "Our list of phases has no other structure of this formula, so none was compared."], "structure": {"cell": {"a": 4.907, "c": 23.165}, "sites": [["Sc", "3a", 0, 0, 0], ["Sc", "6c", 0, 0, 0.1396], ["Ni", "3b", 0, 0, 0.5], ["Ni", "18h", 0.165, 0.835, 0.2484], ["Zn", "6c", 0, 0, 0.334]], "relaxed_in": "r²SCAN", "before_relaxation": {"source": "a calculated one from the Alexandria database", "space_group": "R-3m", "cell": {"a": 4.958, "c": 23.426}, "sites": [["Sc", "3a", 0, 0, 0], ["Sc", "6c", 0, 0, 0.1396], ["Ni", "3b", 0, 0, 0.5], ["Ni", "18h", 0.1649, 0.8351, 0.2481], ["Zn", "6c", 0, 0, 0.334]]}}, "values": {"formation_energy_eV_per_atom": -0.427, "energy_above_hull_meV_per_atom": 18, "cohesive_energy_eV_per_atom": 4.39, "band_gap_eV": 0.0, "states_at_fermi_level_per_eV_per_atom": 0.52, "unenhanced_sommerfeld_coefficient_mJ_per_K2_per_mol_of_atoms": 1.22, "density_g_per_cm3": 6.98, "volume_Å3_per_atom": 13.42, "magnetic_order": "none", "dimensions_of_bonding": 3, "is_polar": false, "nearest_neighbours_Å": {"Ni–Ni": 2.37, "Ni–Zn": 2.42, "Sc–Ni": 2.76, "Sc–Zn": 2.83}, "neighbours": {"Sc1": "6 Zn at 2.83 Å, 12 Ni at 3.15 Å and 2 Sc at 3.23 Å", "Sc2": "12 Ni (6 at 2.76, 3 at 2.88 and 3 at 2.90 Å) and 4 Sc (3 at 3.10 and 1 at 3.23 Å)", "Ni1": "6 Ni at 2.37 Å and 6 Sc at 2.90 Å [icosahedron]", "Ni2": "5 Ni (1 at 2.37, 2 at 2.43 and 2 at 2.48 Å), 2 Zn at 2.42 and 2.43 Å and 5 Sc (2 at 2.76, 1 at 2.88 and 2 at 3.15 Å) [icosahedron]", "Zn": "6 Ni (3 at 2.42 and 3 at 2.43 Å), 3 Sc at 2.83 Å and 3 Zn at 2.83 Å"}, "lowest_mixture_of_other_formulas": [{"formula": "Sc3Ni6Zn2", "space_group": "Im-3m", "share_of_atoms": 0.688, "formation_energy_eV_per_atom": -0.463, "structure_is_from": "Alexandria"}, {"formula": "ScNi4Zn", "space_group": "F-43m", "share_of_atoms": 0.188, "formation_energy_eV_per_atom": -0.384, "structure_is_by_analogy": true}, {"formula": "Sc3Ni8Zn", "space_group": "R3m", "share_of_atoms": 0.125, "formation_energy_eV_per_atom": -0.437, "structure_is_from": "Alexandria"}], "energy_above_that_mixture_meV_per_atom": 18}, "notes_on_the_results": {"notes": ["The relaxed crystal is itself among the listed phases, one from Alexandria.", "No lower state came from starting with parallel or opposed spins."]}, "run_times": {"relaxation_and_ground_state": ["The learned potential PET-OMat, first guess at the structure, which DFT may not use (12 atoms): 9 s on 4 vCPUs (AMD EPYC).", "r²SCAN single point, 7 runs (12 atoms): from 10 s (196 k-points, light settings) to 22 s (196 k-points, spin-polarised, light settings) on 4 vCPUs (AMD EPYC), summing to 1.9 min.", "r²SCAN single point, 3 runs (24 atoms, spin-polarised, light settings): from 15 s (98 k-points) to 40 s (128 k-points) on 16 vCPUs (AMD EPYC), summing to 86 s.", "r²SCAN relaxation (12 atoms, 256 k-points, 7 steps): 11 s on 16 vCPUs (AMD EPYC).", "r²SCAN single point with band energies (12 atoms, 256 k-points, bands at 154 k-points): 14 s on 16 vCPUs (AMD EPYC).", "Together these used 38 vCPU-minutes."]}}